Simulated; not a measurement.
{"molecule": "HCOF", "what": "The cross section and rate for the ionisation of formyl fluoride by electrons, with its polarisability, in the gas", "formula": "CHFO", "about": "Each species is calculated as one molecule in vacuum, in its lowest form found. Molecules are chosen to fill series, and some have never been made.", "method": {"structure": "The lowest form found of the neutral, a singlet, from starts that the learned potential OrbMol-v2 proposed. It was relaxed in ωB97X-D3(BJ), in PySCF.", "cross_section": "The binary-encounter-Bethe (BEB) model of Kim and Rudd (Phys. Rev. A 50, 3954), a formula with no fitted constant, on the binding and kinetic energies of Hartree–Fock orbitals from PySCF 2.15.1. Those are in def2-TZVP. The level with the largest share (99%) of the orbital that ωB97X-D3(BJ)'s ion lacks is moved to ωB97M-V's vertical ionisation energy, as is any that lies above that, and the others keep Hartree–Fock's energies, which are often too deep. The rates depend strongly on those levels, so they're rougher than the peak. It's the total over all the ions that a collision gives, but leaves out excitation followed by autoionisation. Orbitals of like energies are listed together.", "on_G₀W₀'s_levels": "The same sum, on ωB97X-D3(BJ)'s orbitals in that basis, with their binding energies from PySCF's G₀W₀ (density-fitted, by analytic continuation), and with no level moved. Each estimates a band of the photoelectron spectrum, without spin–orbit coupling, though beyond about 20 eV a real band often breaks up into satellites. Levels that DFT puts deeper than 40 eV only keep DFT's energies, and are marked so. A level's make-up is Löwdin's, in the free atoms' orbitals.", "dipole_and_polarisability": "ωB97M-V without its VV10 term, in PySCF, with all electrons in x2c-TZVPPall and diffuse functions. The polarisability is the electronic part alone, from the dipole in small static fields."}, "checks_against_measurements": ["On 13 measured peak cross sections of main-group molecules (etchants, CO2 and halides of Si, Ga, Ge and Sn), BEB on Hartree–Fock's levels is off by a mean of 1.54 Å² (20.6%), and it misses the limits that were set beforehand (20% in values, 50% in their differences, and 85% of those with the right sign). Its mean signed error is -9.8%, and its largest is 3.71 Å². Its differences between related molecules are 38% off, and 10 of the 11 that are clearly not zero have the right sign. On those 13, BEB on G₀W₀'s levels is off by 22.7%, and misses the limits too. On 7 more (alcohols, oxides of nitrogen and C2H2), which are too few to judge, the two are off by 12.5% and 20.6%, or 16.1% and 19.5% with a rough value for SiMe4.", "The rates, and the cross sections away from the peak, aren't checked.", "On 240 measured photoelectron bands up to 20 eV, of 50 small closed-shell molecules with no metal (matched in order), G₀W₀ is off by a mean of 0.24 eV (1.6%) and at most 1.0 eV, which passes the limit of 3% that was set beforehand. On 58 measured first bands of closed shells, many with heavy atoms, G₀W₀ is off by a mean of 0.15 eV (1.3%) and at most 0.5 eV, which passes the limit of 3% that was set beforehand. Radicals' aren't checked.", "On 16 measured polarisabilities (of hydrides, halides, three metallocenes and OsO4), ωB97M-V is off by a mean of 0.31 Å³ (3.6%), which passes the limit of 6% that was set beforehand, as do its trends. It had no case like this one, so this counts as unchecked."], "vertical_ionisation_energy_eV": {"ωB97M-V": 12.57, "PBE0-D3(BJ)": 12.5, "r²SCAN-D4": 12.41, "B2GP-PLYP-D3(BJ)": 12.7, "CCSD(T)": 12.72}, "Hartree–Fock_orbitals_[binding_eV,kinetic_eV,electrons]": [[14.0, 64.8, 2, "moved to the ionisation energy"], [15.2, 60.1, 2], [17.4, 75.9, 2], [19.9, 74.0, 4], [21.6, 59.6, 2], [24.8, 63.8, 2], [39.4, 77.7, 2], [45.4, 98.8, 2], [311.2, 436.2, 2], [560.6, 794.4, 2], [716.8, 1013.4, 2]], "BEB_cross_section_Å²": {"15 eV": 0.121, "20 eV": 0.571, "30 eV": 1.8, "50 eV": 3.21, "70 eV": 3.8, "100 eV": 4.06, "200 eV": 3.66, "500 eV": 2.38, "1000 eV": 1.51}, "its_peak": {"eV": 108, "Å²": 4.06}, "BEB_rate_coefficient_for_Maxwellian_electrons_m³_per_s": {"kT = 2 eV": {"value": 1.8e-17, "with_the_methods'_highest_and_lowest_ionisation_energies": [1.7e-17, 2e-17]}, "kT = 3 eV": {"value": 2.4e-16, "with_the_methods'_highest_and_lowest_ionisation_energies": [2.3e-16, 2.5e-16]}, "kT = 5 eV": {"value": 2.3e-15, "with_the_methods'_highest_and_lowest_ionisation_energies": [2.3e-15, 2.4e-15]}, "kT = 10 eV": {"value": 1.7e-14, "with_the_methods'_highest_and_lowest_ionisation_energies": [1.7e-14, 1.8e-14]}}, "on_G₀W₀'s_levels": {"G₀W₀_levels_[binding_eV,kinetic_eV,electrons,make-up]": [[12.8, 66.9, 2, "77% O 2p"], [14.6, 70.1, 2, "54% O 2p, 34% F 2p"], [15.6, 81.0, 2, "69% F 2p"], [17.8, 74.6, 2, "53% O 2p, 22% F 2p"], [17.9, 66.2, 2, "60% F 2p, 25% C 2p"], [19.8, 58.5, 2, "42% F 2p, 28% C 2p"], [22.6, 63.8, 2, "33% F 2p, 20% C 2s"], [34.1, 79.7, 2, "54% O 2s, 20% C 2p"], [39.4, 97.8, 2, "74% F 2s"], [284.5, 435.5, 2, "99% C 1s", "DFT's"], [523.9, 793.8, 2, "100% O 1s", "DFT's"], [674.9, 1012.8, 2, "100% F 1s", "DFT's"]], "BEB_cross_section_Å²": {"15 eV": 0.118, "20 eV": 0.713, "30 eV": 2.12, "50 eV": 3.65, "70 eV": 4.27, "100 eV": 4.52, "200 eV": 4.04, "500 eV": 2.61, "1000 eV": 1.65}, "its_peak": {"eV": 105, "Å²": 4.52}, "BEB_rate_coefficient_for_Maxwellian_electrons_m³_per_s": {"kT = 2 eV": 2e-17, "kT = 3 eV": 2.7e-16, "kT = 5 eV": 2.7e-15, "kT = 10 eV": 2e-14}, "agreement": "Its first level, at 12.76 eV, is 2% above ωB97M-V's vertical ionisation energy. Its peak is 11% above that on Hartree–Fock's levels, and its rate at kT = 3 eV is 14% above theirs."}, "in_ωB97M-V": {"dipole_moment_D": 2.13, "mean_polarisability_Å³": 2.71}, "atoms_in_ωB97X-D3(BJ)_Å": "C 0.000 0.000 0.000; O 0.302 -0.733 -0.870; H -0.092 1.092 -0.039; F -0.292 -0.427 1.240", "run_times": ["ωB97X-D3(BJ) relaxations of a neutral species, with its vibrations, and its single points in four functionals and with spin–orbit coupling, and its ions at that structure, its Hartree–Fock orbitals and its dipole in small fields, in PySCF (4 atoms): 50 s on 4 vCPUs (AMD EPYC).", "ωB97X-D3(BJ) single points of a neutral and its cation, with the neutral's Hartree–Fock orbitals and G0W0 levels, in PySCF (4 atoms): 10 s on 4 vCPUs (AMD EPYC)."]}